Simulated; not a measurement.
{"formula": "Tl2CeO2F2", "space_group": "I4/mmm", "property": "relaxed structure and formation energy", "method": {"name": "r²SCAN", "program": "our DFT code", "known_error": "On oxides and halides in our tests, it missed measured formation enthalpies by 0.07 eV per atom and volumes by 1% on average. Its competing phases and elements may have used any of our builds. Put on one zero, their energies agreed within 0.13 meV per atom in nine of ten, but about one magnetic run in fifty ended in another state."}, "notes": ["A learned potential took the relaxation's first steps, and DFT finished it. No distortion of lower symmetry was looked for, except any that an order of spins or orbitals brings, so the crystal may be unstable against one.", "The values with spin–orbit coupling rest on a further run, with no atom moved. All the others leave it out. In our tests on six compounds, our DFT code and VASP differed by 0.01 eV per atom on average in the coupling's effect on the formation energy.", "The hull is built from a list of measured and predicted phases of these elements, in the same method. Most of those were relaxed by a learned potential and then loosely by DFT, which in a few left the potential's cell as it was.", "Without spin–orbit coupling, which lowers free atoms of Tl, Pb, Bi and Po, the cohesive energy is too high.", "The formation energy is relative to hcp Tl, fcc Ce, O₂ molecules and F₂ molecules.", "Our list of phases has no other structure of this formula, so none was compared.", "The gap in r²SCAN is typically 20 to 30% too narrow, by our tests.", "With spin–orbit coupling a gap in r²SCAN is usually too narrow, so it needn't be nearer the real one than the gap without."], "structure": {"cell": {"a": 4.39, "c": 14.311}, "sites": [["Tl", "4e", 0, 0, 0.3552], ["Ce", "2a", 0, 0, 0], ["O", "4c", 0, 0.5, 0], ["F", "4e", 0, 0, 0.1603]], "relaxed_in": "r²SCAN", "before_relaxation": {"source": "a calculated one from the Alexandria database", "space_group": "I4/mmm", "cell": {"a": 4.427, "c": 14.561}, "sites": [["Tl", "4e", 0, 0, 0.3557], ["Ce", "2a", 0, 0, 0], ["O", "4c", 0, 0.5, 0], ["F", "4e", 0, 0, 0.1586]]}}, "values": {"formation_energy_eV_per_atom": -2.55, "energy_above_hull_meV_per_atom": 119, "cohesive_energy_eV_per_atom": 4.78, "band_gap_eV": 2.28, "gap_is_direct": false, "least_direct_gap_eV": 2.34, "density_g_per_cm3": 7.45, "volume_Å3_per_atom": 19.7, "magnetic_order": "none", "formation_energy_with_spin_orbit_eV_per_atom": -2.499, "band_gap_with_spin_orbit_eV": 2.16, "least_direct_gap_with_spin_orbit_eV": 2.25, "dimensions_of_bonding": 3, "is_polar": false, "nearest_neighbours_Å": {"Ce–O": 2.2, "Ce–F": 2.29, "Tl–F": 2.79}, "neighbours": {"Tl": "5 F (1 at 2.79 and 4 at 3.11 Å)", "Ce": "4 O at 2.20 Å and 2 F at 2.29 Å [CeO₄F₂ octahedron]", "O": "2 Ce at 2.20 Å (180° apart)", "F": "1 Ce at 2.29 Å and 5 Tl (1 at 2.79 and 4 at 3.11 Å)"}, "shortest_distances_of_other_pairs_Å": {"Tl–O": 3.02, "Tl–Ce": 3.73}, "lowest_mixture_of_other_formulas": [{"formula": "TlF", "space_group": "Pbcm", "share_of_atoms": 0.571, "formation_energy_eV_per_atom": -1.882, "structure_is_from": "the Materials Project"}, {"formula": "CeO2", "space_group": "Fm-3m", "share_of_atoms": 0.429, "formation_energy_eV_per_atom": -3.718, "structure_is_from": "the Materials Project"}], "energy_above_that_mixture_meV_per_atom": 119}, "notes_on_the_results": {"notes": ["Through its 5 F, Tl shares edges with 8 Tl, and corners with 4 Tl (Tl–F–Tl 172°) and 5 Ce. Through its 4 O and 2 F, Ce shares corners with 10 Tl and 4 Ce (Ce–O–Ce 180°).", "No moments survive from a start with parallel spins.", "The band gap is indirect, from Γ to a point near k = (0.27, 0.27, 1). The least direct gap lies at Γ. Here k is in the reciprocal axes of the conventional cell."]}, "run_times": {"relaxation_and_ground_state": ["The learned potential PET-MAD, first guess at the structure, which DFT may not use (7 atoms): 15 s on 4 vCPUs (AMD EPYC).", "Our DFT code, r²SCAN single point, 2 runs (7 atoms): 5 s (75 k-points) and 10 s (64 k-points, spin-polarised) on 4 vCPUs (Intel Xeon).", "Our DFT code, r²SCAN relaxation, 2 runs (7 atoms): 11 s (64 k-points, 7 steps) and 11 s (288 k-points, 2 steps) on 4 vCPUs (Intel Xeon).", "Our DFT code, r²SCAN single point with band energies, 2 runs (7 atoms, 64 k-points): 6 s (bands at 26 k-points) and 9 s (bands at 54 k-points) on 4 vCPUs (Intel Xeon).", "Our DFT code, r²SCAN+SOC single point with band energies (7 atoms, 75 k-points, bands at 9 k-points): 10 s on 4 vCPUs (Intel Xeon).", "Our DFT code, r²SCAN+SOC single point with band energies (7 atoms, 75 k-points, with a search for the band edges over many further k-points): 12 s on 16 vCPUs (Intel Xeon).", "Together these used 8.3 vCPU-minutes."]}}